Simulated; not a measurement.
{"formula": "Sr2InAlO5", "space_group": "Cmc2_1", "property": "elastic stiffness", "method": {"name": "r²SCAN, from the stresses under strains of about 1% with the atoms relaxed, at 0 K", "program": "dft", "known_error": "In our tests of r²SCAN on semiconductors and insulators without moments, the bulk modulus was typically 6% from the measured one (167 crystals), and the shear modulus 4%, mostly too high (57)."}, "notes": ["The constants are the independent ones, in Voigt's notation, with x along a and y in the plane of a and b.", "The first three moduli are a polycrystal's, as Hill's means of Reuss's and Voigt's bounds, and they give the sound speeds and the Debye temperature. The hydrostatic bulk modulus is a single crystal's, in the limit of zero pressure. The minimum conductivity is Cahill's estimate of what vibrations alone would carry in the same solid fully disordered, at high temperature, and isn't the crystal's.", "An elastically stable crystal can still have unstable vibrations.", "The remaining notes are on the crystal's structure and ground state.", "The gap in r²SCAN is typically 20 to 30% too narrow, by our tests."], "caution": "Some of these results are doubtful; see the notes after them.", "values": {"bulk_modulus_GPa": 81.8, "shear_modulus_GPa": 44.3, "young_modulus_GPa": 113, "poisson_ratio": 0.27, "elastically_stable": true, "elastic_constants_GPa": {"C11": 240, "C12": 65.6, "C13": 41.7, "C22": 93.0, "C23": 68.6, "C33": 93.4, "C44": 60.2, "C55": 60.0, "C66": 72.1}, "density_g_per_cm3": 5.31, "hydrostatic_bulk_modulus_GPa": 77.2, "bulk_modulus_bounds_GPa": [77.2, 86.5], "shear_modulus_bounds_GPa": [33.4, 55.2], "universal_anisotropy_index": 3.4, "bulk_over_shear_modulus": 1.85, "young_moduli_along_x_y_z_GPa": [193, 37.1, 42.6], "linear_compressibilities_along_x_y_z_per_TPa": [1.74, 4.8, 6.4], "longitudinal_sound_speed_km_per_s": 5.15, "transverse_sound_speed_km_per_s": 2.89, "mean_sound_speed_km_per_s": 3.21, "debye_temperature_K": 399, "minimum_lattice_thermal_conductivity_W_per_m_K": 1.1}, "structure": {"cell": {"a": 3.3, "b": 14.096, "c": 10.668}, "sites": [["Sr", "4a", 0, 0.1026, 0], ["Sr", "4a", 0, 0.137, 0.3526], ["In", "4a", 0, 0.2121, 0.6424], ["Al", "4a", 0, 0.4506, 0.2368], ["O", "4a", 0, 0.043, 0.6626], ["O", "4a", 0, 0.287, 0.0092], ["O", "4a", 0, 0.3243, 0.2738], ["O", "4a", 0, 0.3596, 0.6702], ["O", "4a", 0, 0.4971, 0.8843]], "relaxed_in": "r²SCAN", "starting_structure": "a calculated one from the Alexandria database"}, "ground_state": {"method": "r²SCAN", "program": "dft", "energy_above_hull_meV_per_atom": 66, "magnetic_order": "none"}, "notes_on_the_results": {"notes": ["The crystal is so anisotropic that its polycrystal's shear modulus, and what follows from that, is only a rough guide."]}, "run_times": {"this_property": ["r²SCAN relaxation in a fixed cell for the elastic constants, 7 runs (18 atoms, 80 k-points): from 12 s (2 steps) to 30 s (5 steps) on 16 vCPUs, summing to 2.3 min."]}}